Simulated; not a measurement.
{"material": "amorphous Be₀.₆Hf₀.₄O₁.₄ on 4H-SiC", "family": "amorphous insulators on GaN and silicon carbide", "design": {"channel": "4H-SiC", "host": "Be", "guest": "Hf", "share": 0.4, "nitrogen": 0}, "what": "one cell of amorphous Be₀.₆Hf₀.₄O₁.₄", "formula": "Be30Hf20O70", "method": "Quenched from the melt with the learned potential PET-MAD, which also gave the vibrations, and relaxed with its cell in r²SCAN (our DFT code). The gap with vibrations is from one snapshot, so its difference from the gap at rest is noisy. A gap is at Γ. It passes over one filled level for every 20 anions, and up to as many empty ones that are spread over fewer than ten atoms. The optical permittivity is from r²SCAN in VASP.", "check_against_measurements": {"summary": "Barriers for holes were compared with 18 photoemission values from three groups, mostly of simple oxides on GaN. A change of insulator within one group's values was 0.63 eV off, against 1.03 eV for predicting no change, but among the metal oxides alone it was hardly better than predicting no change. Barriers for electrons failed the same check (1.6 eV off, no better than no change), and oxynitrides, the interface's own dipole and the other properties are unchecked.", "properties": {"barrier for holes": {"bar": "missed, with an error in a change of 0.63 eV, where 0.5 was allowed and predicting no change gives 1.03", "least_change_taken_as_resolved": "0.65 eV"}}, "failed": {"barrier for electrons": "an error in a change of 1.63 eV, against a bar of 0.50 and 1.60 for predicting no change"}}, "known_limit": "Against 12 measured cases on GaN and SiC, ten of this method's conduction edges were within about 0.8 eV, as often high as low. MgO's was about 3 eV too low, and that of an oxide of Al and Ti 1.5 eV too high. So a change in the barrier for electrons between insulators was no better than predicting none.", "caveats": ["By our own rule, a cell is partly crystallised if its cations' strongest Bragg peak is over half a perfect crystal's. Glassy ones have 0.15 to 0.4 of it, and some lie between.", "The hybrid's gaps of these glasses can miss those of real films by about 2 eV either way. Silica's is 9.9 eV against a measured 8.9 (Afanas'ev and Stesmans, 2000), and MgO's barriers on GaN are 2.3 eV for holes and 0.1 for electrons, against a measured 1.2 and 2.8 (Supardan and colleagues, 2019)."], "quench_ps": 13.8, "partly_crystallised": false, "density_g_cm3": 6.255, "optical_permittivity_zz": 3.439, "gap_ev": {"r2scan": 4.958, "hse06": 6.046, "dielectric_dependent_pbe0": 7.188, "dielectric_dependent_pbe0_with_vibrations": 7.024}, "cations": {"Be": {"anions_around": 3.5, "median_bond_angstrom": 1.608}, "Hf": {"anions_around": 6.1, "median_bond_angstrom": 2.086}}, "largest_force_left_ev_angstrom": 0.047, "structure_from_learned_potential": {"lattice_angstrom": [[10.949, 0.0, 0.0], [0.0, 10.949, 0.0], [0.0, 0.0, 10.949]], "sites_fractional": [["O", 0.2538, 0.7547, 0.3669], ["O", 0.7216, 0.2564, 0.0571], ["Hf", 0.5945, 0.8985, 0.4414], ["O", 0.3672, 0.2849, 0.0879], ["O", 0.1258, 0.0508, 0.1533], ["Be", 0.1338, 0.4632, 0.8122], ["Be", 0.9627, 0.5582, 0.5511], ["O", 0.0569, 0.8877, 0.3633], ["O", 0.7349, 0.3779, 0.7106], ["Hf", 0.8656, 0.2076, 0.1456], ["O", 0.6548, 0.0986, 0.8874], ["O", 0.4435, 0.9815, 0.5455], ["Be", 0.9829, 0.091, 0.8622], ["O", 0.1631, 0.2224, 0.97], ["Be", 0.9068, 0.9597, 0.6666], ["O", 0.0865, 0.2186, 0.4653], ["Be", 0.9418, 0.7003, 0.1944], ["O", 0.0554, 0.6592, 0.2837], ["O", 0.4828, 0.7413, 0.4382], ["Be", 0.2111, 0.9734, 0.874], ["Be", 0.7376, 0.0077, 0.8208], ["Hf", 0.8883, 0.8292, 0.4423], ["Be", 0.7393, 0.6324, 0.2633], ["Be", 0.0362, 0.8391, 0.0155], ["Be", 0.8276, 0.777, 0.7615], ["O", 0.451, 0.4681, 0.4172], ["O", 0.8656, 0.0548, 0.7668], ["O", 0.696, 0.5499, 0.3682], ["Be", 0.2902, 0.2697, 0.9703], ["O", 0.7758, 0.045, 0.1094], ["Hf", 0.7983, 0.1254, 0.4253], ["O", 0.7281, 0.8685, 0.7943], ["O", 0.4212, 0.4992, 0.9617], ["Hf", 0.1043, 0.7397, 0.7385], ["O", 0.576, 0.4266, 0.1316], ["Be", 0.4665, 0.3797, 0.0424], ["Hf", 0.1003, 0.066, 0.3326], ["O", 0.3316, 0.3085, 0.8403], ["O", 0.69, 0.6695, 0.1398], ["O", 0.5904, 0.6727, 0.882], ["Be", 0.583, 0.2082, 0.8368], ["Be", 0.8217, 0.3612, 0.6058], ["Hf", 0.4835, 0.594, 0.5646], ["Be", 0.4429, 0.4074, 0.8423], ["O", 0.1669, 0.8184, 0.0881], ["Hf", 0.6031, 0.39, 0.3349], ["O", 0.7469, 0.4805, 0.9524], ["O", 0.2137, 0.8081, 0.6025], ["O", 0.9298, 0.5668, 0.1324], ["O", 0.9312, 0.4238, 0.5394], ["Be", 0.664, 0.3729, 0.0121], ["O", 0.2402, 0.8268, 0.8386], ["Hf", 0.2236, 0.2227, 0.718], ["Be", 0.6012, 0.3441, 0.6574], ["Hf", 0.6741, 0.5417, 0.7855], ["O", 0.9572, 0.1735, 0.984], ["O", 0.2635, 0.043, 0.7497], ["O", 0.9357, 0.1215, 0.2975], ["O", 0.6136, 0.3227, 0.5122], ["O", 0.496, 0.2192, 0.3356], ["Be", 0.6146, 0.8173, 0.8699], ["Be", 0.2186, 0.2674, 0.4264], ["O", 0.4399, 0.6116, 0.214], ["Hf", 0.9153, 0.5624, 0.954], ["O", 0.6629, 0.5918, 0.6049], ["O", 0.2054, 0.4104, 0.3563], ["O", 0.0281, 0.4274, 0.9042], ["O", 0.0738, 0.6039, 0.6194], ["O", 0.2938, 0.0076, 0.9881], ["O", 0.8828, 0.6541, 0.5003], ["Hf", 0.3957, 0.1473, 0.2051], ["O", 0.4884, 0.9031, 0.8347], ["O", 0.506, 0.4593, 0.714], ["O", 0.3114, 0.2426, 0.5529], ["Be", 0.3122, 0.4815, 0.4147], ["Be", 0.1864, 0.5187, 0.6212], ["O", 0.1602, 0.3986, 0.6878], ["O", 0.6347, 0.8633, 0.013], ["Be", 0.2518, 0.7163, 0.5026], ["O", 0.9446, 0.8288, 0.6938], ["O", 0.5399, 0.2146, 0.7004], ["O", 0.77, 0.9521, 0.3448], ["O", 0.5337, 0.09, 0.0949], ["Hf", 0.4645, 0.9394, 0.0126], ["Be", 0.92, 0.163, 0.6902], ["Be", 0.1264, 0.7724, 0.3157], ["O", 0.5692, 0.8715, 0.261], ["Hf", 0.5378, 0.6127, 0.0586], ["Be", 0.2286, 0.9506, 0.1095], ["Be", 0.9891, 0.2974, 0.5213], ["Be", 0.7404, 0.6359, 0.4947], ["O", 0.4044, 0.76, 0.0478], ["O", 0.3497, 0.9544, 0.2], ["O", 0.068, 0.9847, 0.9217], ["Hf", 0.0924, 0.4869, 0.2169], ["Be", 0.0438, 0.3011, 0.9914], ["O", 0.4326, 0.7212, 0.6749], ["O", 0.7549, 0.2682, 0.3099], ["Be", 0.6686, 0.12, 0.034], ["O", 0.9052, 0.9972, 0.5335], ["O", 0.0438, 0.1768, 0.7476], ["O", 0.0109, 0.3361, 0.1396], ["O", 0.0394, 0.7149, 0.9234], ["O", 0.2839, 0.5728, 0.5289], ["Be", 0.0942, 0.1026, 0.0207], ["Hf", 0.4865, 0.1747, 0.5299], ["O", 0.202, 0.5885, 0.8172], ["O", 0.8354, 0.6405, 0.7979], ["O", 0.8675, 0.225, 0.575], ["Hf", 0.4066, 0.7738, 0.2675], ["O", 0.5541, 0.3281, 0.9156], ["O", 0.6425, 0.0721, 0.498], ["Hf", 0.3678, 0.8884, 0.6936], ["Hf", 0.2422, 0.6818, 0.9809], ["Hf", 0.7486, 0.8684, 0.1584], ["O", 0.8319, 0.7389, 0.2877], ["O", 0.1943, 0.5445, 0.0887], ["O", 0.7167, 0.794, 0.5138], ["O", 0.9208, 0.8175, 0.0995], ["O", 0.2592, 0.16, 0.3328]]}, "structure_after_r2scan": {"lattice_angstrom": [[11.266, -0.065, 0.116], [-0.065, 10.811, 0.07], [0.116, 0.07, 10.813]], "sites_fractional": [["O", 0.2493, 0.7522, 0.3624], ["O", 0.7239, 0.2571, 0.0574], ["Hf", 0.5942, 0.8983, 0.4385], ["O", 0.366, 0.2836, 0.087], ["O", 0.1309, 0.0538, 0.1518], ["Be", 0.1294, 0.4649, 0.8134], ["Be", 0.9626, 0.5634, 0.5522], ["O", 0.0549, 0.8896, 0.3665], ["O", 0.7337, 0.3764, 0.7046], ["Hf", 0.8638, 0.2069, 0.1444], ["O", 0.6567, 0.0978, 0.8877], ["O", 0.4448, 0.9809, 0.5447], ["Be", 0.9882, 0.0902, 0.8619], ["O", 0.1637, 0.2289, 0.9651], ["Be", 0.9026, 0.9576, 0.6714], ["O", 0.0876, 0.2211, 0.4636], ["Be", 0.9401, 0.7003, 0.1945], ["O", 0.0495, 0.6609, 0.2862], ["O", 0.4762, 0.7446, 0.4422], ["Be", 0.2149, 0.9746, 0.8737], ["Be", 0.7421, 0.0089, 0.8244], ["Hf", 0.8839, 0.8294, 0.4384], ["Be", 0.7394, 0.6283, 0.2603], ["Be", 0.0374, 0.8409, 0.0155], ["Be", 0.8321, 0.7763, 0.764], ["O", 0.4508, 0.4657, 0.4189], ["O", 0.8695, 0.056, 0.773], ["O", 0.6954, 0.5485, 0.3702], ["Be", 0.2909, 0.2709, 0.9696], ["O", 0.7744, 0.0435, 0.1046], ["Hf", 0.7954, 0.1252, 0.4263], ["O", 0.7329, 0.8687, 0.7929], ["O", 0.4262, 0.4978, 0.9626], ["Hf", 0.1066, 0.7424, 0.738], ["O", 0.5737, 0.4241, 0.1325], ["Be", 0.4679, 0.3776, 0.0431], ["Hf", 0.0974, 0.0704, 0.3313], ["O", 0.3369, 0.3077, 0.838], ["O", 0.6896, 0.6653, 0.1368], ["O", 0.5916, 0.6724, 0.8781], ["Be", 0.5848, 0.2064, 0.8374], ["Be", 0.8263, 0.3611, 0.6045], ["Hf", 0.4811, 0.5907, 0.5695], ["Be", 0.4468, 0.4045, 0.8427], ["O", 0.165, 0.82, 0.0897], ["Hf", 0.6014, 0.3891, 0.3338], ["O", 0.7478, 0.4785, 0.9533], ["O", 0.2197, 0.8091, 0.6014], ["O", 0.9286, 0.5654, 0.1349], ["O", 0.935, 0.4266, 0.5372], ["Be", 0.6629, 0.3721, 0.0137], ["O", 0.24, 0.8275, 0.8398], ["Hf", 0.2249, 0.2241, 0.7203], ["Be", 0.6026, 0.3421, 0.6556], ["Hf", 0.676, 0.5394, 0.786], ["O", 0.9628, 0.1727, 0.9854], ["O", 0.2659, 0.0432, 0.7471], ["O", 0.9351, 0.123, 0.2982], ["O", 0.6106, 0.3219, 0.511], ["O", 0.4934, 0.2175, 0.3363], ["Be", 0.6157, 0.8181, 0.8663], ["Be", 0.2204, 0.2665, 0.4274], ["O", 0.442, 0.6124, 0.2177], ["Hf", 0.9122, 0.5622, 0.9554], ["O", 0.6564, 0.5968, 0.6068], ["O", 0.2084, 0.4125, 0.3566], ["O", 0.0241, 0.4291, 0.9055], ["O", 0.0753, 0.6077, 0.614], ["O", 0.2988, 0.0089, 0.9852], ["O", 0.8766, 0.6568, 0.51], ["Hf", 0.395, 0.1463, 0.2067], ["O", 0.4923, 0.9036, 0.8299], ["O", 0.5098, 0.4554, 0.7148], ["O", 0.3114, 0.2424, 0.5526], ["Be", 0.3157, 0.4811, 0.4137], ["Be", 0.1829, 0.519, 0.6155], ["O", 0.1581, 0.3996, 0.689], ["O", 0.63, 0.8609, 0.0119], ["Be", 0.2529, 0.7154, 0.5005], ["O", 0.9497, 0.8303, 0.7015], ["O", 0.5405, 0.2113, 0.7022], ["O", 0.7684, 0.9529, 0.3402], ["O", 0.534, 0.0919, 0.0953], ["Hf", 0.4668, 0.9416, 0.0093], ["Be", 0.9252, 0.1628, 0.6906], ["Be", 0.1239, 0.7738, 0.3161], ["O", 0.5684, 0.871, 0.2576], ["Hf", 0.5359, 0.6156, 0.058], ["Be", 0.2315, 0.9523, 0.1083], ["Be", 0.9915, 0.2989, 0.5197], ["Be", 0.7366, 0.6377, 0.4959], ["O", 0.401, 0.7599, 0.0472], ["O", 0.3496, 0.9541, 0.1989], ["O", 0.0742, 0.9863, 0.9222], ["Hf", 0.0897, 0.4864, 0.2224], ["Be", 0.045, 0.3035, 0.9931], ["O", 0.4252, 0.7139, 0.6826], ["O", 0.753, 0.2677, 0.309], ["Be", 0.6689, 0.1205, 0.0357], ["O", 0.8933, 0.9933, 0.5364], ["O", 0.047, 0.1737, 0.7436], ["O", 0.0112, 0.3357, 0.1424], ["O", 0.0383, 0.7152, 0.9245], ["O", 0.2851, 0.572, 0.5285], ["Be", 0.0965, 0.1053, 0.0198], ["Hf", 0.4849, 0.1731, 0.5319], ["O", 0.1976, 0.5901, 0.8189], ["O", 0.8348, 0.6383, 0.7968], ["O", 0.8718, 0.2247, 0.5749], ["Hf", 0.4058, 0.7752, 0.2702], ["O", 0.5567, 0.3264, 0.9169], ["O", 0.6395, 0.0733, 0.4942], ["Hf", 0.3694, 0.8856, 0.6942], ["Hf", 0.2407, 0.6843, 0.9821], ["Hf", 0.7471, 0.8653, 0.1552], ["O", 0.8292, 0.7356, 0.2858], ["O", 0.1924, 0.5444, 0.0936], ["O", 0.7123, 0.792, 0.5065], ["O", 0.9199, 0.8202, 0.0975], ["O", 0.2578, 0.1582, 0.3332]]}, "run_times": ["r²SCAN and HSE06 on the channel's crystal in our DFT code (8 atoms): 8 s on 16 vCPUs (Intel Xeon).", "melt, quench and vibrations of the glass with PET-MAD, 6 runs (120 atoms): 1,316 to 4,186 s each on 4 vCPUs (AMD EPYC, Intel Xeon).", "r²SCAN relaxation of the glass in our DFT code, 6 runs (120 atoms): 196 to 1,055 s each on 16 vCPUs (AMD EPYC, Intel Xeon).", "levels of the glass in our DFT code, once with HSE06 and twice with dielectric-dependent PBE0, 6 runs (120 atoms): 458 to 954 s each on 16 vCPUs (AMD EPYC, Intel Xeon).", "melt and quench of the insulator on the channel with PET-MAD, 10 runs (288 atoms): 1,137 to 2,599 s each on 16 vCPUs (AMD EPYC).", "r²SCAN relaxation of the stack in our DFT code, 10 runs (384 atoms): 212 to 496 s each on 16 vCPUs (Intel Xeon)."]}